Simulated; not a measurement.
{"what": "The least recoil energy that knocks Br off a surface, as in sputtering and in the ion step of plasma atomic layer etching", "surface": "bare Al(111), then modified (added Br: 3 in the cell, or 3.6 per nm²)", "kick": "It's given to the Br atom, along the outward normal.", "series": "Other records change the material, its ending, the modifier, its coverage, the kicked atoms or the angle.", "method": "Born–Oppenheimer molecular dynamics in plane-wave PAW DFT, with r²SCAN in VASP, a cutoff of 400 eV and no dipole correction. It has a shifted 2×2 mesh, Gaussian smearing of 0.2 eV, whose free energy it follows, and the PAW files Al and Br.", "search": "The kicked atoms are given one common velocity, and the rest start still, at 0 K. Velocity Verlet moves them on VASP's forces, with no thermostat and a time step that keeps each move under about 0.1 Å. As bonds stretch, the electrons are solved again from spin-polarised starts, and a lower state is taken. A trial near the threshold then goes back to about where that state became the lower. The energy that it still gains is added to the outward motion of the kicked atoms and their ligands. A trial ends once the leading atom has turned back, or has come clear, with whatever it carries, by 2.5 Å more than the covalent radii's sum and at least 4 Å, or by 0.8 Å less once it's over the whole slab and pulled by under 0.2 eV/Å. One that does neither in 1.6 ps or 700 steps, or that nears the slab's next image, counts as not leaving. One that is clear counts as leaving if it has energy to spare. That is its kinetic energy along the normal, less the binding that remains and the numerical drift of the total energy, of which a hot molecule, or one with atoms that weren't kicked, is charged only its rise's share. The binding comes from the slab and the fragment calculated apart, each neutral and as it stands. Kicks are tried until one that takes it off and one that doesn't lie within 6%. That assumes that a stronger kick never does less, which can fail where the atom runs into others or can take them with it. Where that seemed likely, a weaker kick was tried too.", "limits": "This is one site and one direction, and counts only the first flight. What leaves is taken to be neutral, and the electrons stay in their lowest state that was found. Their total spin is free to change, which a real flight may be too quick for, and would then cost more. There are no vibrations, which would spread the threshold, and no spin–orbit coupling, which would lower it for a heavy open-shell atom. It isn't the ion energy at which sputtering begins, since an ion passes on only part of its energy, and that has to be turned outwards.", "check_against_measurements": "Three thresholds in r²SCAN were checked against electron-beam damage. A threshold's largest part is the energy to free an atom, which was checked by 24 elements' cohesive energies, without zero-point or spin–orbit terms. In r²SCAN those are a mean of 0.36 eV (6%) off, and the differences between elements 0.51 eV (25%), of which 94% have the right sign. The three thresholds meet the marks that were set beforehand, but those differences miss theirs, of 20%, so a comparison between elemental solids is rough. Its bonds to other elements weren't checked.", "slab": "Al₆₀Br₃, over 83 Å². The slab was cut from the bulk crystal, with 5 atomic layers. The lowest 2 are held at the bulk's places. The modified layer is the lowest, in r²SCAN+rVV10 in our DFT code, of those that learned potentials proposed after 7,288 trial structures. A plasma leaves a layer that is less ordered, and often thicker. Its lattice is r²SCAN+rVV10's, from our DFT code. Its free atoms were relaxed in r²SCAN in VASP, to a largest force of 0.04 eV/Å.", "threshold_in_r²SCAN": {"eV": 3.48, "between_eV": [3.477, 3.5], "found": "where the spare energy vanishes, by interpolation", "the_Br_leaves_just_above_it_as": "BrAl"}, "the_kicked_atoms": {"about": "In r²SCAN, before the kick. Bonds are judged by distance, up to 1.25 times the covalent radii's sum, but none is counted between a compound's cations, and only one for an H on a non-metal. Bader's charges scatter by about 0.1 e between like atoms.", "kicked_mass_Da": 79.9, "depth_of_the_Br_under_the_highest_atom_Å": 0.0, "bonds_to_the_rest_Å": {"Br–Al": [2.35]}, "Bader_charges_e": {"the_kicked_Br": -0.77, "mean_of_the_atoms_that_hold_it": {"Al": 0.79}}}, "frozen_removal_energy": {"about": "The energy to take the kicked atoms far away with every atom frozen, theirs and the slab's, as single points on the r²SCAN structure. The slab and the free atoms are each neutral, and each the lowest that a few starting spins led to. The other methods start from r²SCAN's electronic states, and only rVV10 has long-range dispersion. Nothing relaxes, so it's more than a desorption energy.", "eV": {"r²SCAN": 3.06, "r²SCAN+rVV10": 3.23, "PBEsol": 3.23, "RPBE": 2.75}, "the_methods": "agree that it costs energy", "spread_eV": 0.48, "spread_%_of_r²SCAN's": 15.8, "moments_in_r²SCAN_μB": {"free Br": 1, "the slab that is left": 0.0}}, "trials_in_r²SCAN": [{"kick_eV": 3.296, "outcome": "BrAl comes clear, but would fall back", "after_fs": 242, "steps_calculated": 68, "highest_rise_Å": 2.9, "kinetic_energy_along_the_normal_eV": 0.07, "binding_that_remains_eV": 0.23, "spare_eV": -0.13, "drift_of_the_total_energy_%_of_the_kick": -2.1}, {"kick_eV": 3.477, "outcome": "BrAl comes clear, but would fall back", "after_fs": 228, "steps_calculated": 65, "highest_rise_Å": 3.1, "kinetic_energy_along_the_normal_eV": 0.21, "binding_that_remains_eV": 0.21, "spare_eV": 0.0, "drift_of_the_total_energy_%_of_the_kick": 0.2}, {"kick_eV": 3.5, "outcome": "BrAl leaves", "after_fs": 231, "steps_calculated": 66, "highest_rise_Å": 3.1, "kinetic_energy_along_the_normal_eV": 0.22, "binding_that_remains_eV": 0.2, "spare_eV": 0.05, "drift_of_the_total_energy_%_of_the_kick": -2.0}, {"kick_eV": 4.103, "outcome": "BrAl leaves", "after_fs": 155, "steps_calculated": 49, "highest_rise_Å": 2.83, "drift_of_the_total_energy_%_of_the_kick": 4.5}, {"kick_eV": 4.65, "outcome": "BrAl leaves", "after_fs": 158, "steps_calculated": 50, "highest_rise_Å": 3.02, "kinetic_energy_along_the_normal_eV": 0.97, "binding_that_remains_eV": 0.2, "spare_eV": 0.82, "drift_of_the_total_energy_%_of_the_kick": -1.6}], "the_slowest_flight_that_left": {"about": "In r²SCAN, after the kick of 3.5 eV. The rise, the kinetic energy and the pull are along the normal, for the centre of mass of the kicked atoms with any ligands that hung on them, less any that have broken away. Their moment is that within the PAW spheres, which hold only part of it.", "columns": ["fs", "rise_Å", "kinetic_energy_eV", "the_cell's_potential_energy_eV", "pull_back_eV_per_Å", "moment_μB"], "rows": [[21.15, 0.59, 2.77, 0.59, 1.71, 0.0], [39.6, 1.03, 2.01, 1.12, 1.73, 0.0], [66.87, 1.55, 1.08, 1.51, 1.88, 0.0], [107.4, 2.01, 0.2, 1.7, 0.87, 0.0], [150.17, 2.52, 1.05, 2.18, 1.23, 0.0], [193.02, 3.01, 0.17, 3.02, 1.89, 0.0]], "hardest_pull_eV_per_Å": 2.07, "at_a_rise_of_Å": 1.83, "as_BrAl_comes_clear": {"angle_from_the_normal_deg": 5, "kinetic_energy_of_its_sideways_motion_eV": 0.0, "kinetic_energy_of_its_rotation_and_vibration_eV": 0.75, "kinetic_energy_of_the_slab_eV": 0.13, "largest_move_of_an_atom_of_the_slab_Å": 0.22}}, "least_energy_of_a_particle_that_could_give_the_kick": {"about": "By the kinematics of one elastic head-on collision, from the r²SCAN threshold. They hold only for one direct hit from behind the atom, as by an electron that has crossed a thin foil, and aren't thresholds for a plasma's ions.", "an_ion_eV": {"He": 19.1, "Ne": 5.4, "Ar": 3.91, "Kr": 3.48, "Xe": 3.7}, "an_electron_keV": 114.0}, "structure": {"about": "In Å, with atoms counted from 0.", "cell": [[9.77, 0.0, 0.0], [-4.885, 8.461, 0.0], [0.0, 0.0, 26.0]], "symbols": ["Al", "Al", "Al", "Al", "Al", "Al", "Al", "Al", "Al", "Al", "Al", "Al", "Al", "Al", "Al", "Al", "Al", "Al", "Al", "Al", "Al", "Al", "Al", "Al", "Al", "Al", "Al", "Al", "Al", "Al", "Al", "Al", "Al", "Al", "Al", "Al", "Al", "Al", "Al", "Al", "Al", "Al", "Al", "Al", "Al", "Al", "Al", "Al", "Al", "Al", "Al", "Al", "Al", "Al", "Al", "Al", "Al", "Al", "Al", "Al", "Br", "Br", "Br"], "positions": [[-1.628, 2.82, 2.0], [-1.628, 5.64, 2.0], [-4.071, 7.051, 2.0], [0.814, 1.41, 2.0], [0.814, 4.23, 2.0], [3.256, 0.0, 2.0], [3.256, 2.82, 2.0], [3.256, 5.64, 2.0], [0.814, 7.051, 2.0], [5.699, 1.41, 2.0], [5.699, 4.23, 2.0], [8.141, 0.0, 2.0], [-0.814, 1.41, 4.303], [-0.814, 4.23, 4.303], [-3.256, 5.64, 4.303], [1.628, 0.0, 4.303], [1.628, 2.82, 4.303], [-0.814, 7.051, 4.303], [4.071, 1.41, 4.303], [4.071, 4.23, 4.303], [1.628, 5.64, 4.303], [6.513, 0.0, 4.303], [6.513, 2.82, 4.303], [4.071, 7.051, 4.303], [-0.018, -0.019, 6.684], [-0.022, 2.806, 6.659], [-2.456, 4.22, 6.679], [-2.465, 7.026, 6.653], [2.434, 1.401, 6.677], [-0.028, 5.624, 6.675], [4.872, -0.007, 6.645], [4.873, 2.802, 6.691], [2.444, 4.202, 6.655], [2.436, 7.034, 6.659], [7.312, 1.395, 6.657], [4.867, 5.624, 6.669], [-4.09, 7.009, 9.031], [0.791, 1.394, 8.992], [-1.631, 2.803, 9.022], [-1.644, 5.649, 9.102], [3.253, -0.032, 8.998], [0.82, 4.192, 8.992], [0.803, 7.057, 8.991], [5.714, 1.363, 9.051], [3.245, 2.812, 9.102], [3.263, 5.608, 9.027], [8.117, -0.022, 9.065], [5.69, 4.212, 9.034], [-3.277, 5.609, 11.494], [1.615, 2.803, 11.454], [-0.82, 1.419, 11.376], [-0.777, 4.181, 11.305], [-0.798, 7.063, 11.464], [4.11, 4.239, 11.492], [1.59, 5.715, 11.256], [6.533, 0.02, 11.801], [4.092, 1.341, 11.304], [11.364, 0.061, 11.279], [4.08, 7.036, 11.362], [6.529, 2.823, 11.364], [2.821, 3.638, 13.657], [-2.082, 6.436, 13.664], [1.644, 8.429, 14.152]], "held_atoms": [0, 1, 2, 3, 4, 5, 6, 7, 8, 9, 10, 11, 12, 13, 14, 15, 16, 17, 18, 19, 20, 21, 22, 23], "kicked_atoms": [62], "direction_of_the_kick": [0, 0, 1], "moves_of_over_0.2_Å_by_the_end_of_the_trial_at_3.5_eV": {"Al 46": [0.02, 0.0, 0.22], "Al 50": [-0.01, -0.02, 0.2], "Al 55": [0.16, 0.05, 3.19], "Br 62": [0.01, 0.04, 3.1]}}, "run_times": ["r²SCAN relaxation in VASP (63 atoms): 605 s on 32 vCPUs (AMD EPYC).", "single point in VASP (r²SCAN), 9 runs (61 to 63 atoms): 188 to 773 s each on 32 vCPUs (AMD EPYC, Intel Xeon).", "single points of a free atom or molecule in VASP, in several spin states (r²SCAN), 6 runs (1 to 2 atoms): 43 to 66 s each on 16 vCPUs (AMD EPYC, Intel Xeon).", "a leg of a r²SCAN trajectory in VASP, 6 runs (63 atoms): 982 to 4,770 s each on 32 vCPUs (AMD EPYC, Intel Xeon).", "single points in VASP (r²SCAN, r²SCAN+rVV10, PBEsol, RPBE), 2 runs (62 to 63 atoms): 196 to 556 s each on 32 vCPUs (Intel Xeon).", "single points of a free atom or molecule in VASP, in several spin states (r²SCAN, r²SCAN+rVV10, PBEsol, RPBE) (1 atoms): 83 s on 16 vCPUs (AMD EPYC).", "r²SCAN single point in VASP, with Bader's charges by critic2 (63 atoms): 268 s on 32 vCPUs (AMD EPYC)."]}